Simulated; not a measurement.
{"material": "amorphous Fe₅₇B₂₀W₁₃Co₁₀", "nominal_atomic_percent": {"B": 20.0, "Co": 10.0, "Fe": 57.0, "W": 13.0}, "how_its_cells_were_made": "The learned potential PET-OMat-S 1.0 cooled 4 melts of about 100 atoms (starting temperature 3600 to 4200 K) at 98 to 120 K/ps, with its pressure corrected to DFT's, to 45% of their starting temperature, and then to 300 K in a few ps. VASP, in r²SCAN at one k-point, with collinear spin from a ferromagnetic start, then relaxed each glass's atoms and volume at 0 K. So fast a quench leaves more disorder than a real glass has, and the composition may really crystallise or unmix.", "cell": "Number 3 of 3. One cell's values scatter about the glass's.", "atoms_in_the_cell": {"B": 20, "Co": 10, "Fe": 57, "W": 13}, "structure": {"method": "A learned potential's quench, relaxed in r²SCAN by VASP.", "cubic_cell_side_angstrom": 10.343, "positions_angstrom": {"B": [[9.25, 1.96, 2.76], [10.3, 4.26, 9.43], [5.44, 0.85, 6.03], [2.84, 6.48, 3.54], [6.44, 0.29, 1.91], [5.52, 3.91, 7.54], [0.02, 2.85, 3.76], [3.16, 5.74, 9.17], [0.65, 8.35, 0.37], [5.35, 6.44, 1.01], [6.2, 3.23, 0.37], [2.85, 1.18, 1.61], [7.19, 9.42, 9.25], [0.68, 8.07, 7.43], [3.7, 8.25, 7.5], [9.17, 6.76, 5.05], [7.03, 5.51, 3.32], [7.24, 2.23, 8.19], [2.62, 0.46, 3.28], [2.27, 7.64, 0.53]], "Co": [[5.81, 8.98, 0.75], [6.53, 2.62, 6.33], [10.3, 4.99, 1.01], [4.03, 0.33, 4.74], [5.11, 9.0, 6.17], [4.16, 2.29, 3.03], [5.35, 4.37, 1.9], [2.22, 8.81, 6.23], [7.34, 8.41, 7.43], [7.79, 4.87, 5.19]], "Fe": [[8.01, 9.58, 0.8], [7.34, 10.09, 5.49], [2.03, 2.61, 4.28], [8.13, 0.27, 3.02], [8.67, 1.19, 6.8], [6.11, 1.26, 3.99], [9.09, 6.27, 3.11], [5.17, 9.11, 8.69], [4.28, 2.54, 0.68], [0.8, 4.59, 7.45], [2.31, 2.48, 7.26], [9.93, 9.22, 2.1], [2.28, 4.74, 5.57], [9.55, 8.84, 6.03], [0.95, 9.19, 3.96], [4.19, 2.65, 5.64], [4.06, 7.4, 9.78], [3.22, 8.61, 3.94], [7.43, 5.18, 1.09], [8.57, 0.66, 9.1], [0.08, 0.14, 0.11], [9.22, 7.21, 0.89], [3.73, 4.48, 3.74], [6.16, 3.65, 3.92], [6.45, 0.43, 7.7], [8.79, 3.66, 7.3], [7.23, 2.31, 1.93], [4.42, 0.06, 2.27], [7.02, 5.31, 7.55], [3.59, 0.3, 7.39], [8.75, 5.66, 9.34], [8.65, 8.5, 3.88], [7.02, 7.31, 2.16], [2.26, 6.63, 7.5], [10.15, 2.59, 0.81], [2.1, 3.13, 1.75], [0.26, 2.53, 6.02], [4.57, 2.3, 8.52], [1.04, 6.98, 4.97], [10.06, 4.65, 5.16], [1.88, 0.6, 5.42], [5.07, 6.45, 3.31], [8.84, 4.01, 2.76], [4.07, 0.06, 10.3], [8.34, 2.5, 4.69], [0.09, 2.35, 8.63], [0.82, 1.11, 2.49], [1.25, 7.32, 2.28], [6.34, 1.08, 10.13], [5.3, 4.95, 5.73], [3.95, 7.98, 1.82], [2.08, 9.59, 1.46], [3.8, 6.84, 5.54], [9.84, 0.64, 4.6], [0.98, 6.42, 9.58], [3.62, 4.59, 7.48], [5.18, 6.8, 7.57]], "W": [[2.12, 1.29, 9.71], [5.9, 8.98, 3.63], [6.89, 7.17, 5.33], [9.44, 8.49, 9.0], [3.09, 5.59, 1.24], [1.17, 4.93, 3.19], [8.17, 3.28, 9.84], [2.09, 8.98, 9.02], [5.2, 4.85, 9.62], [2.19, 3.9, 9.62], [0.54, 0.16, 7.57], [6.83, 7.14, 9.68], [9.42, 6.47, 7.15]]}}, "density": {"method": "The volume that VASP's r²SCAN gave after the learned potential's quench.", "known_error": "Against 31 measured amorphous metals it was 3% high on average, and its root-mean-square error in a change was 9%.", "g_per_cm3": 9.57}}